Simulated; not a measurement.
{"material": "Tb on AlSb(110)", "family": "semiconductors under one contact", "design": {"semiconductor": "AlSb", "face": "(110)", "contact": "Tb"}, "name": "Tb on AlSb(110)", "semiconductor": "AlSb", "semiconductor_face": "(110)", "contact": "Tb", "contact_structure": "hcp", "contact_space_group": "P6_3/mmc", "spin": "none, so any magnetic order is left out", "terminating_element": null, "segregated_element": null, "method": "Periodic cells of alternating semiconductor and contact, each with two interfaces and its own orientation of the contact, which takes the strain. The learned potential PET-MAD chose each cell's endings and arrangement. Our DFT code then relaxed all but the semiconductor's middle in r²SCAN (PAW, 480 eV). A barrier joins r²SCAN's Fermi level to the bulk's HSE06 band edges through the electrostatic potential in that middle, with spin–orbit coupling in the valence edge. It and the interface energy are means of the cell's two interfaces. The interface energy is against the bulk semiconductor and the strained contact, whose strain energy is the learned potential's, at the chemical potentials given, which are in the middle of any range that is left free, and against the pure element for any added atoms. That with no reservoir has each cell at the potentials that favour it least, of those that the two crystals allow. A relaxation has settled once its forces are under 0.12 eV/Å and the next step promises under 0.03 eV, or once they are under 0.35 eV/Å and two steps have gained under 0.03 eV.", "check_against_measurements": {"summary": "The calculated electron barriers were compared with 84 published values, for cleanly laid metals and a few silicides on 16 semiconductors, and their difference between two semiconductors under one contact was 0.42 eV off (root mean square), or 0.38 eV without two partly finished cases. Diamond, SiC, GaN and ZnO were then set aside, as their barriers had been 0.6 to 1.2 eV off in separate checks of changing the contact, and on the other eleven it was 0.30 eV off, against 0.58 eV for predicting none, with barriers that were 0.16 eV too low on average, and nearly 0.4 eV on ZnS, ZnTe and CdTe. The difference between two contacts on one III–V crystal was worse than predicting none, and so was that between two nitrides or other such compounds on Si or Ge. On Ge, counting a later comparison, six of the seven contacts that were calculated under 0.35 eV measure 0.49 to 0.60. The ordered alloys, InAs, GaSb, AlSb, AlP, BP, BAs, BeTe, CdSe, the polar faces of CdS, compound contacts on any of these but Si and Ge, hole barriers, interface energies and the effect of changing the face are unchecked.", "properties": {"electron barrier": {"bar": "missed, with an error in a change of 0.42 eV, against a bar of 0.40 and 1.50 for predicting no change, once two partly finished cases are counted", "least_change_taken_as_resolved": "0.45 eV"}}, "failed": {"a barrier's change between two contacts on one III–V crystal": "an error in a change of 0.22 eV, against a bar of 0.40 and 0.17 for predicting no change", "a barrier's change between two nitrides or other such compounds on Si or Ge": "an error in a change of 0.36 eV, against a bar of 0.40 and 0.26 for predicting no change"}}, "known_limit": "Where our DFT code holds a lanthanide's 4f shell in the core, it uses pslibrary's PAW files with an added f projector. That projector was set by agreement with VASP, so a repeat in VASP isn't wholly independent.", "notes": ["the 4f electrons of Tb are held in the core, as for a trivalent atom", "every interface is clean and at 0 K; the search lets the outer 3 to 4 Å of each crystal mix, which for a reactive metal can take up most or all of the contact, as that may be only 11 Å thick", "the search is short and can miss the lowest arrangement, and the barriers have no image lowering or band bending", "the k-mesh is shifted to leave out the zone's centre, so states at a band's very edge aren't sampled; a negative barrier means that the Fermi level lies in the band, and its size is rough", "VASP supplied the band edges' small steps from the k-mesh to the true extrema, and the spin–orbit shift", "the learned potential was given Y in place of Tb"], "caution": "Some of these results are doubtful; see the notes after them.", "electron_barrier_eV": 0.69, "hole_barrier_eV": 0.88, "hse06_band_gap_eV": 1.57, "interface_energy_J_per_m2": -1.87, "interface_energy_with_no_reservoir_J_per_m2": -1.77, "values_are": "means over the cells", "cells_without_a_result": 0, "barrier_standard_error_eV": 0.18, "barrier_standard_error_is": "from the difference between a cell's two interfaces", "chemical_potentials_against_the_elements_eV": {"Al": -0.27, "Sb": -0.27, "Tb": 0.0}, "cells": [{"contact_face": "(10-10)", "contact_strains_percent": [3.6, -4.9], "area_angstrom2": 81.0, "formula": "Al34Sb39Tb36", "electron_barrier_eV": 0.59, "hole_barrier_eV": 0.98, "interface_energy_J_per_m2": -2.02, "rough_electron_barriers_at_the_semiconductors_upper_and_lower_faces_from_the_field_in_its_middle_eV": [0.91, 0.26], "depth_of_the_deepest_atom_whose_bonding_differs_from_the_bulks_angstrom": 4.4, "k_mesh": [4, 4, 1], "largest_force_eV_per_angstrom": 0.074, "relaxation_settled": true, "thickest_mixed_layer_angstrom": 6.1, "contact_atoms": 36, "contact_atoms_over_3.6_angstrom_from_the_semiconductors": 4, "structure_from_the_learned_potential": {"lattice_angstrom": [[4.37, 6.18, 0.0], [-8.74, 6.18, 0.0], [-5.183, 0.782, 39.672]], "species": ["Tb", "Tb", "Al", "Tb", "Al", "Tb", "Sb", "Tb", "Tb", "Sb", "Al", "Tb", "Tb", "Sb", "Tb", "Sb", "Tb", "Sb", "Tb", "Sb", "Sb", "Sb", "Al", "Al", "Al", "Sb", "Al", "Sb", "Al", "Al", "Sb", "Al", "Al", "Al", "Sb", "Sb", "Sb", "Al", "Al", "Al", "Sb", "Sb", "Sb", "Al", "Al", "Al", "Sb", "Sb", "Sb", "Al", "Al", "Al", "Sb", "Sb", "Sb", "Al", "Al", "Al", "Sb", "Sb", "Sb", "Al", "Al", "Al", "Sb", "Sb", "Sb", "Al", "Al", "Sb", "Al", "Sb", "Sb", "Sb", "Sb", "Tb", "Al", "Sb", "Tb", "Tb", "Al", "Tb", "Tb", "Tb", "Tb", "Sb", "Sb", "Sb", "Al", "Tb", "Tb", "Tb", "Tb", "Tb", "Tb", "Al", "Sb", "Tb", "Tb", "Tb", "Tb", "Tb", "Tb", "Tb", "Tb", "Tb", "Tb", "Tb", "Tb"], "cartesian_positions_angstrom": [[-0.014, 3.559, -17.674], [2.265, 6.561, -16.732], [-0.012, 5.17, -14.874], [-6.329, 3.63, -16.812], [-2.159, 3.821, -15.614], [-3.958, 6.333, -17.292], [2.123, 3.477, -15.512], [-0.004, 8.12, -14.315], [-0.117, 1.92, -14.129], [-4.466, 5.058, -14.547], [-4.246, 11.249, -15.073], [-2.04, 4.904, -12.513], [-6.752, 4.863, -12.525], [-2.407, 1.803, -12.049], [2.222, 4.945, -12.68], [-6.456, 7.954, -12.074], [-4.282, 8.156, -14.212], [-2.134, 7.957, -12.122], [-0.069, 1.467, -10.279], [-4.432, 4.921, -10.072], [0.011, 4.728, -9.994], [-4.263, 10.802, -9.917], [-2.428, 3.255, -9.708], [-6.44, 9.368, -9.744], [-1.993, 9.209, -9.795], [2.166, 7.696, -7.656], [-0.021, 6.114, -7.686], [-6.544, 7.707, -7.637], [-4.355, 12.291, -7.605], [-4.348, 6.146, -7.695], [-2.169, 7.704, -7.631], [-2.185, 9.27, -5.463], [-6.555, 9.27, -5.463], [-2.185, 3.09, -5.463], [-4.37, 4.635, -5.463], [-4.37, 10.816, -5.463], [0.0, 4.635, -5.463], [-4.37, 6.18, -3.278], [-4.37, 12.361, -3.278], [0.0, 6.18, -3.278], [-2.185, 7.725, -3.278], [-6.555, 7.725, -3.278], [2.185, 7.725, -3.278], [-2.185, 9.27, -1.092], [-6.555, 9.27, -1.092], [-2.185, 3.09, -1.092], [-4.37, 4.635, -1.092], [-4.37, 10.816, -1.092], [0.0, 4.635, -1.092], [-4.37, 6.18, 1.092], [-8.74, 6.18, 1.092], [0.0, 6.18, 1.092], [-2.185, 7.725, 1.092], [-6.555, 7.725, 1.092], [2.185, 7.725, 1.092], [-2.185, 9.27, 3.278], [-6.555, 9.27, 3.278], [-2.185, 3.09, 3.278], [-4.37, 4.635, 3.278], [-4.37, 10.816, 3.278], [0.0, 4.635, 3.278], [-4.37, 6.18, 5.463], [-8.74, 6.18, 5.463], [0.0, 6.18, 5.463], [-2.185, 7.725, 5.463], [-6.555, 7.725, 5.463], [2.185, 7.725, 5.463], [-2.204, 3.26, 7.438], [-2.213, 9.32, 7.54], [-4.412, 4.67, 7.666], [-6.478, 9.342, 7.664], [-4.301, 10.95, 7.764], [0.019, 4.729, 7.778], [2.093, 7.787, 9.478], [-2.245, 7.846, 9.754], [-4.786, 6.288, 10.177], [-0.016, 6.323, 10.149], [-6.677, 8.476, 10.374], [3.202, 5.255, 10.563], [-0.566, 3.484, 10.944], [-2.75, 10.115, 11.142], [-4.286, 3.154, 11.28], [-6.982, 6.057, 13.083], [-4.991, 8.84, 13.098], [-0.076, 6.307, 13.335], [-3.594, 5.817, 13.073], [3.074, 5.705, 13.703], [0.413, 2.98, 13.766], [-1.835, 9.194, 13.673], [-2.531, 3.246, 14.274], [-3.749, 10.465, 15.713], [-0.527, 1.228, 16.312], [-4.998, 4.423, 16.158], [1.532, 4.33, 16.221], [-2.82, 7.136, 15.928], [-6.088, 7.368, 15.99], [0.43, 7.448, 16.301], [-7.145, 5.806, 18.677], [-2.716, 2.904, 18.628], [-4.993, 8.916, 18.345], [-0.682, 5.658, 18.522], [2.537, 5.846, 19.479], [-1.682, 8.742, 19.146], [0.623, 2.736, 19.492], [-3.85, 6.029, 19.432], [-4.058, 10.141, 21.314], [0.423, 7.445, 21.788], [-6.064, 7.409, 21.867], [-1.532, 4.302, 21.585]]}, "structure_relaxed_in_r2scan": {"lattice_angstrom": [[4.37, 6.18, 0.0], [-8.74, 6.18, 0.0], [-5.177, 0.786, 39.609]], "species": ["Tb", "Tb", "Al", "Tb", "Al", "Tb", "Sb", "Tb", "Tb", "Sb", "Al", "Tb", "Tb", "Sb", "Tb", "Sb", "Tb", "Sb", "Tb", "Sb", "Sb", "Sb", "Al", "Al", "Al", "Sb", "Al", "Sb", "Al", "Al", "Sb", "Al", "Al", "Al", "Sb", "Sb", "Sb", "Al", "Al", "Al", "Sb", "Sb", "Sb", "Al", "Al", "Al", "Sb", "Sb", "Sb", "Al", "Al", "Al", "Sb", "Sb", "Sb", "Al", "Al", "Al", "Sb", "Sb", "Sb", "Al", "Al", "Al", "Sb", "Sb", "Sb", "Al", "Al", "Sb", "Al", "Sb", "Sb", "Sb", "Sb", "Tb", "Al", "Sb", "Tb", "Tb", "Al", "Tb", "Tb", "Tb", "Tb", "Sb", "Sb", "Sb", "Al", "Tb", "Tb", "Tb", "Tb", "Tb", "Tb", "Al", "Sb", "Tb", "Tb", "Tb", "Tb", "Tb", "Tb", "Tb", "Tb", "Tb", "Tb", "Tb", "Tb"], "cartesian_positions_angstrom": [[-0.036, 3.562, -17.668], [2.311, 6.577, -16.74], [0.008, 5.19, -14.866], [-6.368, 3.609, -16.797], [-2.144, 3.865, -15.573], [-3.927, 6.382, -17.286], [2.121, 3.546, -15.476], [0.032, 8.153, -14.315], [-0.128, 1.943, -14.118], [-4.475, 5.04, -14.581], [-4.269, 11.242, -15.001], [-2.052, 4.908, -12.518], [-6.728, 4.854, -12.529], [-2.431, 1.776, -12.032], [2.204, 4.925, -12.605], [-6.431, 7.93, -12.086], [-4.266, 8.133, -14.212], [-2.111, 7.941, -12.101], [-0.054, 1.501, -10.327], [-4.434, 4.9, -10.06], [-0.006, 4.723, -10.001], [-4.261, 10.825, -9.92], [-2.44, 3.223, -9.715], [-6.428, 9.366, -9.761], [-2.014, 9.203, -9.811], [2.166, 7.702, -7.637], [-0.018, 6.107, -7.707], [-6.552, 7.716, -7.632], [-4.363, 12.299, -7.622], [-4.361, 6.149, -7.709], [-2.172, 7.705, -7.628], [-2.185, 9.27, -5.463], [-6.555, 9.27, -5.463], [-2.185, 3.09, -5.463], [-4.37, 4.635, -5.463], [-4.37, 10.816, -5.463], [0.0, 4.635, -5.463], [-4.37, 6.18, -3.278], [-4.37, 12.361, -3.278], [0.0, 6.18, -3.278], [-2.185, 7.725, -3.278], [-6.555, 7.725, -3.278], [2.185, 7.725, -3.278], [-2.185, 9.27, -1.092], [-6.555, 9.27, -1.092], [-2.185, 3.09, -1.092], [-4.37, 4.635, -1.092], [-4.37, 10.816, -1.092], [0.0, 4.635, -1.092], [-4.37, 6.18, 1.092], [-8.74, 6.18, 1.092], [0.0, 6.18, 1.092], [-2.185, 7.725, 1.092], [-6.555, 7.725, 1.092], [2.185, 7.725, 1.092], [-2.185, 9.27, 3.278], [-6.555, 9.27, 3.278], [-2.185, 3.09, 3.278], [-4.37, 4.635, 3.278], [-4.37, 10.816, 3.278], [0.0, 4.635, 3.278], [-4.37, 6.18, 5.463], [-8.74, 6.18, 5.463], [0.0, 6.18, 5.463], [-2.185, 7.725, 5.463], [-6.555, 7.725, 5.463], [2.185, 7.725, 5.463], [-2.209, 3.225, 7.494], [-2.201, 9.364, 7.52], [-4.393, 4.694, 7.64], [-6.487, 9.32, 7.687], [-4.331, 10.942, 7.73], [0.014, 4.718, 7.749], [2.12, 7.799, 9.546], [-2.213, 7.87, 9.686], [-4.686, 6.243, 10.259], [-0.034, 6.352, 10.104], [-6.634, 8.395, 10.325], [3.209, 5.211, 10.578], [-0.462, 3.451, 10.995], [-2.754, 10.043, 11.208], [-4.266, 3.139, 11.407], [-6.976, 6.044, 13.116], [-5.024, 8.83, 13.169], [-0.134, 6.272, 13.378], [-3.54, 5.755, 13.155], [3.023, 5.762, 13.693], [0.476, 2.916, 13.776], [-1.919, 9.193, 13.722], [-2.473, 3.121, 14.297], [-3.742, 10.486, 15.744], [-0.514, 1.216, 16.339], [-4.968, 4.396, 16.114], [1.513, 4.307, 16.253], [-2.856, 7.141, 15.978], [-6.093, 7.325, 16.01], [0.414, 7.414, 16.332], [-7.125, 5.814, 18.691], [-2.716, 2.901, 18.678], [-5.041, 8.917, 18.404], [-0.692, 5.646, 18.57], [2.489, 5.863, 19.48], [-1.689, 8.699, 19.147], [0.608, 2.724, 19.496], [-3.862, 6.02, 19.38], [-4.047, 10.213, 21.302], [0.465, 7.488, 21.826], [-6.024, 7.424, 21.821], [-1.558, 4.311, 21.548]]}}, {"contact_face": "(0001)", "contact_strains_percent": [-2.3, -4.3], "area_angstrom2": 108.0, "formula": "Al47Sb50Tb62", "electron_barrier_eV": 0.8, "hole_barrier_eV": 0.77, "interface_energy_J_per_m2": -1.72, "rough_electron_barriers_at_the_semiconductors_upper_and_lower_faces_from_the_field_in_its_middle_eV": [0.97, 0.63], "depth_of_the_deepest_atom_whose_bonding_differs_from_the_bulks_angstrom": 4.4, "k_mesh": [4, 2, 1], "largest_force_eV_per_angstrom": 0.059, "relaxation_settled": true, "thickest_mixed_layer_angstrom": 5.5, "contact_atoms": 62, "contact_atoms_over_3.6_angstrom_from_the_semiconductors": 21, "structure_from_the_learned_potential": {"lattice_angstrom": [[0.0, 6.18, 0.0], [-17.48, 0.0, 0.0], [-0.015, 1.232, 43.119]], "species": ["Tb", "Tb", "Tb", "Tb", "Tb", "Tb", "Tb", "Tb", "Tb", "Tb", "Sb", "Sb", "Al", "Sb", "Tb", "Tb", "Tb", "Tb", "Tb", "Sb", "Tb", "Tb", "Al", "Al", "Al", "Sb", "Al", "Tb", "Sb", "Tb", "Tb", "Sb", "Sb", "Sb", "Tb", "Al", "Al", "Sb", "Al", "Al", "Sb", "Sb", "Al", "Sb", "Al", "Al", "Al", "Al", "Al", "Sb", "Sb", "Sb", "Sb", "Al", "Al", "Al", "Al", "Sb", "Sb", "Sb", "Sb", "Al", "Al", "Al", "Al", "Sb", "Sb", "Sb", "Sb", "Al", "Al", "Al", "Al", "Sb", "Sb", "Sb", "Sb", "Al", "Al", "Al", "Al", "Sb", "Sb", "Sb", "Sb", "Al", "Al", "Al", "Al", "Sb", "Sb", "Sb", "Sb", "Al", "Al", "Al", "Sb", "Al", "Sb", "Sb", "Sb", "Sb", "Sb", "Sb", "Sb", "Al", "Al", "Tb", "Tb", "Tb", "Tb", "Al", "Al", "Tb", "Sb", "Al", "Al", "Sb", "Tb", "Al", "Tb", "Tb", "Tb", "Tb", "Al", "Tb", "Sb", "Sb", "Sb", "Tb", "Tb", "Tb", "Tb", "Tb", "Tb", "Tb", "Tb", "Tb", "Tb", "Tb", "Tb", "Tb", "Tb", "Tb", "Tb", "Tb", "Tb", "Tb", "Tb", "Tb", "Tb", "Tb", "Tb", "Tb", "Tb", "Tb", "Tb", "Tb", "Tb"], "cartesian_positions_angstrom": [[-12.206, 2.361, -17.642], [-13.683, 5.56, -17.111], [-17.146, 5.785, -16.982], [-1.492, 2.817, -16.807], [-8.832, 2.663, -16.686], [-6.619, 5.895, -16.805], [-3.158, 5.821, -16.76], [-5.133, 2.738, -16.723], [-10.186, 5.755, -17.196], [-15.466, 2.526, -16.219], [-11.66, 4.031, -15.195], [-7.148, 4.014, -14.468], [-15.308, 5.83, -14.51], [-4.482, 0.935, -14.225], [-12.276, 1.041, -14.336], [-0.88, 0.896, -14.094], [-4.063, 4.096, -13.439], [-0.133, 4.098, -13.414], [-7.5, 0.962, -13.328], [-15.266, 2.124, -13.074], [-9.775, 3.858, -12.888], [-13.295, 4.286, -12.685], [-10.334, 0.697, -11.978], [-6.75, 3.604, -11.808], [-15.487, 5.906, -11.786], [-2.09, 2.29, -11.639], [-2.144, 5.722, -11.537], [-4.986, 1.505, -10.598], [-8.043, 5.704, -10.531], [-12.934, 1.393, -10.38], [-16.582, 2.324, -10.311], [-11.362, 4.481, -10.277], [0.031, 5.246, -9.929], [-4.362, 4.681, -9.955], [-8.891, 2.56, -9.75], [-14.095, 4.569, -9.796], [-2.03, 3.532, -9.268], [-6.584, 1.684, -7.743], [-8.724, 6.147, -7.722], [-13.25, 5.974, -7.719], [-15.158, 1.716, -7.691], [-11.0, 1.464, -7.711], [-4.473, 6.176, -7.634], [-2.21, 1.51, -7.554], [-17.341, 0.177, -7.474], [-10.925, 3.09, -5.463], [-6.555, 3.09, -5.463], [-2.185, 3.09, -5.463], [-15.295, 3.09, -5.463], [-13.11, 4.635, -5.463], [-8.74, 4.635, -5.463], [-4.37, 4.635, -5.463], [0.0, 4.635, -5.463], [-8.74, 0.0, -3.278], [-4.37, 0.0, -3.278], [0.0, 0.0, -3.278], [-13.11, 0.0, -3.278], [-10.925, 1.545, -3.278], [-6.555, 1.545, -3.278], [-2.185, 1.545, -3.278], [-15.295, 1.545, -3.278], [-6.555, 3.09, -1.092], [-2.185, 3.09, -1.092], [-15.295, 3.09, -1.092], [-10.925, 3.09, -1.092], [-8.74, 4.635, -1.092], [-4.37, 4.635, -1.092], [0.0, 4.635, -1.092], [-13.11, 4.635, -1.092], [-4.37, 0.0, 1.092], [0.0, 0.0, 1.092], [-13.11, 0.0, 1.092], [-8.74, 0.0, 1.092], [-6.555, 1.545, 1.092], [-2.185, 1.545, 1.092], [-15.295, 1.545, 1.092], [-10.925, 1.545, 1.092], [-2.185, 3.09, 3.278], [-15.295, 3.09, 3.278], [-10.925, 3.09, 3.278], [-6.555, 3.09, 3.278], [-4.37, 4.635, 3.278], [0.0, 4.635, 3.278], [-13.11, 4.635, 3.278], [-8.74, 4.635, 3.278], [0.0, 0.0, 5.463], [-13.11, 0.0, 5.463], [-8.74, 0.0, 5.463], [-4.37, 0.0, 5.463], [-2.185, 1.545, 5.463], [-15.295, 1.545, 5.463], [-10.925, 1.545, 5.463], [-6.555, 1.545, 5.463], [-15.214, 3.419, 7.278], [-10.97, 3.158, 7.594], [-2.289, 3.093, 7.61], [-0.056, 4.694, 7.639], [-6.539, 3.141, 7.649], [-13.052, 4.82, 7.75], [-4.392, 4.752, 7.776], [-8.744, 4.688, 7.838], [-15.046, 1.744, 9.285], [-2.239, 1.16, 9.56], [-11.092, 1.444, 9.646], [-6.412, 1.465, 9.795], [-17.212, 0.199, 9.894], [-8.636, 6.186, 10.267], [-17.463, 3.295, 10.378], [-4.093, 3.409, 10.526], [-14.063, 5.497, 10.689], [-8.649, 3.176, 11.283], [-14.59, 2.674, 11.776], [-11.844, 3.022, 11.815], [-11.013, 6.091, 12.172], [-6.085, 4.877, 12.24], [-16.33, 0.838, 12.3], [-5.644, 1.564, 12.54], [-1.795, 3.957, 12.684], [-1.982, 0.846, 12.7], [-13.362, 4.303, 13.584], [-16.443, 3.866, 13.948], [-8.059, 0.049, 13.993], [-13.803, 1.147, 14.203], [-4.206, 3.588, 14.428], [-7.304, 3.058, 14.396], [-10.442, 3.234, 14.486], [-17.021, 0.743, 14.907], [-3.876, 0.476, 15.197], [-10.934, 0.193, 15.186], [-13.521, 4.816, 16.775], [-1.606, 1.951, 17.014], [-6.557, 4.956, 17.119], [-8.512, 1.824, 17.204], [-15.533, 1.984, 17.339], [-5.06, 1.997, 17.559], [-17.153, 5.078, 17.473], [-11.981, 1.827, 17.521], [-3.222, 5.014, 17.738], [-10.008, 4.877, 17.64], [-17.271, 0.87, 20.28], [-15.44, 3.929, 20.215], [-3.206, 0.918, 20.42], [-1.434, 3.918, 20.397], [-6.703, 0.75, 20.326], [-4.973, 3.967, 20.505], [-10.136, 0.856, 20.276], [-8.327, 3.839, 20.324], [-13.797, 0.77, 20.133], [-11.991, 3.972, 20.21], [-17.158, 4.976, 23.375], [-15.41, 1.978, 23.244], [-3.218, 5.009, 23.415], [-1.466, 1.907, 23.332], [-6.786, 5.006, 23.432], [-4.948, 1.9, 23.382], [-10.193, 4.9, 23.095], [-8.419, 1.929, 23.27], [-13.788, 5.004, 22.969], [-11.956, 1.716, 22.906]]}, "structure_relaxed_in_r2scan": {"lattice_angstrom": [[0.0, 6.18, 0.0], [-17.48, 0.0, 0.0], [0.001, 1.189, 42.979]], "species": ["Tb", "Tb", "Tb", "Tb", "Tb", "Tb", "Tb", "Tb", "Tb", "Tb", "Sb", "Sb", "Al", "Sb", "Tb", "Tb", "Tb", "Tb", "Tb", "Sb", "Tb", "Tb", "Al", "Al", "Al", "Sb", "Al", "Tb", "Sb", "Tb", "Tb", "Sb", "Sb", "Sb", "Tb", "Al", "Al", "Sb", "Al", "Al", "Sb", "Sb", "Al", "Sb", "Al", "Al", "Al", "Al", "Al", "Sb", "Sb", "Sb", "Sb", "Al", "Al", "Al", "Al", "Sb", "Sb", "Sb", "Sb", "Al", "Al", "Al", "Al", "Sb", "Sb", "Sb", "Sb", "Al", "Al", "Al", "Al", "Sb", "Sb", "Sb", "Sb", "Al", "Al", "Al", "Al", "Sb", "Sb", "Sb", "Sb", "Al", "Al", "Al", "Al", "Sb", "Sb", "Sb", "Sb", "Al", "Al", "Al", "Sb", "Al", "Sb", "Sb", "Sb", "Sb", "Sb", "Sb", "Sb", "Al", "Al", "Tb", "Tb", "Tb", "Tb", "Al", "Al", "Tb", "Sb", "Al", "Al", "Sb", "Tb", "Al", "Tb", "Tb", "Tb", "Tb", "Al", "Tb", "Sb", "Sb", "Sb", "Tb", "Tb", "Tb", "Tb", "Tb", "Tb", "Tb", "Tb", "Tb", "Tb", "Tb", "Tb", "Tb", "Tb", "Tb", "Tb", "Tb", "Tb", "Tb", "Tb", "Tb", "Tb", "Tb", "Tb", "Tb", "Tb", "Tb", "Tb", "Tb", "Tb"], "cartesian_positions_angstrom": [[-12.104, 2.325, -17.63], [-13.649, 5.592, -17.054], [-17.127, 5.792, -16.946], [-1.503, 2.858, -16.793], [-8.806, 2.647, -16.651], [-6.604, 5.886, -16.71], [-3.152, 5.84, -16.685], [-5.175, 2.727, -16.649], [-10.2, 5.696, -17.277], [-15.426, 2.598, -16.287], [-11.658, 4.053, -15.18], [-7.154, 4.031, -14.365], [-15.242, 5.904, -14.484], [-4.502, 0.923, -14.157], [-12.259, 1.062, -14.313], [-0.726, 0.97, -14.11], [-4.088, 4.089, -13.429], [-0.152, 4.187, -13.392], [-7.52, 0.996, -13.266], [-15.275, 2.237, -13.138], [-9.778, 3.838, -12.843], [-13.193, 4.306, -12.601], [-10.39, 0.658, -11.909], [-6.801, 3.52, -11.716], [-15.378, 6.027, -11.778], [-2.092, 2.329, -11.706], [-2.175, 5.757, -11.592], [-4.908, 1.519, -10.548], [-8.003, 5.698, -10.532], [-12.939, 1.463, -10.356], [-16.584, 2.369, -10.302], [-11.332, 4.606, -10.156], [0.073, 5.322, -10.053], [-4.316, 4.672, -9.92], [-8.966, 2.588, -9.727], [-14.12, 4.613, -9.786], [-1.962, 3.529, -9.31], [-6.61, 1.68, -7.738], [-8.754, 6.129, -7.737], [-13.265, 5.987, -7.714], [-15.201, 1.695, -7.666], [-11.026, 1.451, -7.692], [-4.488, 6.184, -7.615], [-2.243, 1.511, -7.574], [-17.384, 0.154, -7.528], [-10.925, 3.09, -5.463], [-6.555, 3.09, -5.463], [-2.185, 3.09, -5.463], [-15.295, 3.09, -5.463], [-13.11, 4.635, -5.463], [-8.74, 4.635, -5.463], [-4.37, 4.635, -5.463], [0.0, 4.635, -5.463], [-8.74, 0.0, -3.278], [-4.37, 0.0, -3.278], [0.0, 0.0, -3.278], [-13.11, 0.0, -3.278], [-10.925, 1.545, -3.278], [-6.555, 1.545, -3.278], [-2.185, 1.545, -3.278], [-15.295, 1.545, -3.278], [-6.555, 3.09, -1.092], [-2.185, 3.09, -1.092], [-15.295, 3.09, -1.092], [-10.925, 3.09, -1.092], [-8.74, 4.635, -1.092], [-4.37, 4.635, -1.092], [0.0, 4.635, -1.092], [-13.11, 4.635, -1.092], [-4.37, 0.0, 1.092], [0.0, 0.0, 1.092], [-13.11, 0.0, 1.092], [-8.74, 0.0, 1.092], [-6.555, 1.545, 1.092], [-2.185, 1.545, 1.092], [-15.295, 1.545, 1.092], [-10.925, 1.545, 1.092], [-2.185, 3.09, 3.278], [-15.295, 3.09, 3.278], [-10.925, 3.09, 3.278], [-6.555, 3.09, 3.278], [-4.37, 4.635, 3.278], [0.0, 4.635, 3.278], [-13.11, 4.635, 3.278], [-8.74, 4.635, 3.278], [0.0, 0.0, 5.463], [-13.11, 0.0, 5.463], [-8.74, 0.0, 5.463], [-4.37, 0.0, 5.463], [-2.185, 1.545, 5.463], [-15.295, 1.545, 5.463], [-10.925, 1.545, 5.463], [-6.555, 1.545, 5.463], [-15.224, 3.394, 7.326], [-10.982, 3.139, 7.618], [-2.291, 3.08, 7.624], [-0.054, 4.712, 7.653], [-6.549, 3.102, 7.684], [-13.065, 4.808, 7.765], [-4.412, 4.74, 7.775], [-8.753, 4.672, 7.741], [-15.132, 1.672, 9.272], [-2.299, 1.181, 9.556], [-11.041, 1.443, 9.704], [-6.476, 1.457, 9.847], [-17.305, 0.222, 9.952], [-8.646, 6.089, 10.124], [-17.499, 3.307, 10.379], [-4.145, 3.372, 10.537], [-13.871, 5.702, 10.794], [-8.657, 3.141, 11.436], [-14.668, 2.792, 11.72], [-11.924, 2.792, 11.932], [-10.876, 6.009, 12.264], [-6.046, 4.834, 12.395], [-16.32, 0.914, 12.283], [-5.597, 1.509, 12.638], [-1.845, 3.995, 12.643], [-2.012, 0.86, 12.69], [-13.389, 4.289, 13.561], [-16.488, 3.978, 13.916], [-8.054, 0.002, 14.161], [-13.828, 1.162, 14.179], [-4.148, 3.621, 14.494], [-7.255, 3.034, 14.409], [-10.449, 3.186, 14.557], [-17.07, 0.863, 14.862], [-3.796, 0.498, 15.284], [-10.972, 0.16, 15.262], [-13.458, 4.773, 16.752], [-1.578, 2.017, 17.068], [-6.507, 5.002, 17.16], [-8.5, 1.85, 17.155], [-15.55, 2.088, 17.272], [-5.036, 2.087, 17.628], [-17.073, 5.151, 17.431], [-11.943, 1.822, 17.604], [-3.222, 5.055, 17.837], [-9.974, 4.844, 17.705], [-17.269, 0.876, 20.209], [-15.439, 3.869, 20.207], [-3.187, 0.969, 20.43], [-1.392, 3.917, 20.389], [-6.674, 0.666, 20.335], [-4.941, 3.959, 20.599], [-10.082, 0.882, 20.246], [-8.241, 3.78, 20.222], [-13.859, 0.65, 20.056], [-12.021, 3.969, 20.211], [-17.116, 4.942, 23.307], [-15.415, 1.916, 23.135], [-3.198, 5.041, 23.338], [-1.44, 1.909, 23.26], [-6.792, 5.02, 23.418], [-4.926, 1.89, 23.379], [-10.151, 4.835, 22.927], [-8.39, 1.955, 23.22], [-13.766, 4.921, 22.987], [-12.005, 1.623, 22.774]]}}], "notes_on_the_results": {"notes": ["in cell 1 the two interfaces together are rich in the semiconductor's anions, as the search could choose among a face's endings and add atoms; a real contact with fewer to draw on could have another barrier", "in all of its cells the two crystals have mixed, so the interface isn't abrupt: the barrier there is that of the mixed layer found, and not of the contact's own crystal and face, and the interface energy includes the heat of that reaction, as far as this thin cell and short search let it go", "the search could add or remove atoms at the chemical potentials given, as if from a reservoir, and the interface energy includes what that gained; had the two crystals been their only source, with pure elements left over, the same cells would give −1.77 J/m², or less if those elements reacted in turn"]}, "run_times": ["structure search with the learned potential PET-MAD, 3 runs (109 to 160 atoms): 584 to 932 s each on 16 vCPUs (AMD EPYC).", "r²SCAN relaxation in our DFT code, 2 runs (109 to 159 atoms): 89 to 392 s each on 16 vCPUs (AMD EPYC, Intel Xeon).", "r²SCAN single point in our DFT code (109 atoms): 665 s on 16 vCPUs (AMD EPYC).", "r²SCAN single point in our DFT code (159 atoms): 161 s on 60 vCPUs (AMD EPYC)."]}